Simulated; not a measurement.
{"formula": "GdBiBr6", "space_group": "C2", "property": "band gap", "method": {"name": "HSE06, without phonons or spin–orbit coupling, but for the values that name the coupling", "program": "dft", "known_error": "In our tests on 56 compounds of Tl, Pb or Bi, HSE06 without spin–orbit coupling missed the measured gap by 0.5 eV on average, and was usually too wide."}, "notes": ["The least direct gap is taken within one spin.", "HSE06's band edges were sought on its k-mesh, at points where the ground state's bands lie at or near their edges, and where its own levels pointed to a narrower gap. So a place that symmetry doesn't fix is usually taken from those bands, and is only rough.", "That is with the moments along c, and is only an estimate, since a magnet's band edges may be other states in the two methods.", "Coordinates of k are in the reciprocal axes of the conventional cell.", "The remaining notes are on the crystal's structure and ground state.", "r²SCAN+rVV10 can choose the wrong magnetic order, or give one to a crystal that really has none."], "caution": "The crystal's structure or ground state is in some doubt; see the notes after the results.", "structure": {"cell": {"a": 7.165, "b": 12.389, "c": 6.781, "beta": 110.47}, "sites": [["Gd", "2a", 0, 0, 0], ["Bi", "2a", 0, 0.6673, 0], ["Br", "4c", 0.2426, 0.0036, 0.7485], ["Br", "4c", 0.2378, 0.8358, 0.2579], ["Br", "4c", 0.2482, 0.661, 0.7477]], "relaxed_in": "r²SCAN+rVV10", "starting_structure": "a calculated one from the Open Quantum Materials Database"}, "values": {"band_gap_eV": 4.36, "gap_type": "between opposite spins", "valence_top_at": "near k = (0.21, 0.1, 0.23)", "conduction_bottom_at": "zone-boundary point k = (0.5, 0.5, −0.5)", "least_direct_gap_eV": 4.44, "least_direct_gap_at": "near k = (0.21, 0.1, 0.23)", "band_gap_with_spin_orbit_eV": 3.91}, "ground_state": {"method": "r²SCAN+rVV10", "program": "dft", "energy_above_hull_meV_per_atom": 13, "band_gap_eV": 3.19, "band_gap_with_spin_orbit_eV": 2.74, "magnetic_order": "ferromagnetic", "kind_of_order_is_decided_in_this_method": false}, "notes_on_the_results": {"notes": ["The valence top is in the majority spin, and the conduction bottom in the other.", "The gap with spin–orbit coupling is HSE06's, less the 0.45 eV that the coupling takes from the gap in r²SCAN+rVV10 on this structure.", "The remaining notes are on the crystal's structure and ground state.", "The magnetic order is undecided, since the lowest states are too close to rank with confidence."]}, "run_times": {"this_property": ["HSE06 single point with band energies (8 atoms, 3×3×3 k-mesh, bands at 8 k-points, spin-polarised): 19 s on 16 vCPUs (AMD EPYC)."]}}